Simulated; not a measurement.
{"formula": "Cs4Np3Si4O17", "space_group": "C2/m", "property": "electric field gradients and quadrupole couplings", "method": {"name": "r²SCAN+U (U = 1 eV on Np)", "program": "dft", "known_error": "In our tests on 74 crystals, none a known magnet or with a U, 83 quadrupole couplings lay typically 10% from the measured ones, but small ones can be far off, and in four salts with nearly degenerate d orbitals Fe's Mössbauer splittings were mostly 1.6 to 3 times too large."}, "notes": ["The gradients are for atoms at rest. Vzz is the tensor's principal value of largest size. A coupling is the size of eQVzz/h, for the isotope's tabulated quadrupole moment Q (Stone, IAEA, INDC(NDS)-0833, 2021). A site's number counts its element's sites in the structure's order.", "Spin–orbit coupling is left out, which can move the gradients at and beside Np. In our tests it moved some heavy elements' by next to nothing, and Bi's in Bi₂Se₃ by over half.", "The remaining notes are on the crystal's structure and ground state.", "The ground state's moments on neptunium are the spins alone, without the orbital moments that spin–orbit coupling brings. The real moments on neptunium, and their order, may be quite different, or they may vanish.", "r²SCAN+U can choose the wrong magnetic order, or give one to a crystal that really has none."], "caution": "Some of these results are doubtful; see the notes after them.", "structure": {"cell": {"a": 11.54, "b": 7.574, "c": 11.86, "beta": 106.63}, "sites": [["Cs", "4i", 0.3188, 0, 0.4814], ["Cs", "4i", 0.3511, 0, 0.0776], ["Np", "2a", 0, 0, 0], ["Np", "4i", 0.0493, 0, 0.6854], ["Si", "8j", 0.1604, 0.2943, 0.2339], ["O", "2c", 0, 0, 0.5], ["O", "4i", 0.0899, 0, 0.8788], ["O", "4i", 0.3871, 0, 0.7842], ["O", "8j", 0.0918, 0.2015, 0.3208], ["O", "8j", 0.1251, 0.2031, 0.1051], ["O", "8j", 0.1943, 0.2024, 0.7031]], "relaxed_in": "r²SCAN+U (U = 1 eV on Np)", "starting_structure": "a guess, made by putting other elements into another crystal's structure, and relaxing or resizing it with learned potentials"}, "values": {"sites": {"Cs1": {"Vzz_1e21_V_per_m2": 10.9, "asymmetry": 0.26, "isotope": "133Cs", "quadrupole_coupling_size_MHz": 0.907, "highest_NQR_line_MHz": 0.193}, "Cs2": {"Vzz_1e21_V_per_m2": -5.85, "asymmetry": 0.05, "isotope": "133Cs", "quadrupole_coupling_size_MHz": 0.485, "highest_NQR_line_MHz": 0.104}, "Np1": {"Vzz_1e21_V_per_m2": null}, "Np2": {"Vzz_1e21_V_per_m2": null}, "Si": {"Vzz_1e21_V_per_m2": 2.15, "asymmetry": 0.29}, "O1": {"Vzz_1e21_V_per_m2": 3.01, "asymmetry": 0.78, "Vzz_axis": "at 33° to its shortest bond (to Np)", "isotope": "17O", "quadrupole_coupling_size_MHz": 1.86, "highest_NQR_line_MHz": 0.511}, "O2": {"Vzz_1e21_V_per_m2": 3.05, "asymmetry": 0.13, "Vzz_axis": "towards a neighbouring Np", "isotope": "17O", "quadrupole_coupling_size_MHz": 1.89, "highest_NQR_line_MHz": 0.564}, "O3": {"Vzz_1e21_V_per_m2": 8.09, "asymmetry": 0.12, "Vzz_axis": "along b", "isotope": "17O", "quadrupole_coupling_size_MHz": 5.01, "highest_NQR_line_MHz": 1.5}, "O4": {"Vzz_1e21_V_per_m2": 5.04, "asymmetry": 0.05, "Vzz_axis": "towards a neighbouring Si", "isotope": "17O", "quadrupole_coupling_size_MHz": 3.12, "highest_NQR_line_MHz": 0.935}, "O5": {"Vzz_1e21_V_per_m2": 4.76, "asymmetry": 0.17, "Vzz_axis": "towards a neighbouring Si", "isotope": "17O", "quadrupole_coupling_size_MHz": 2.95, "highest_NQR_line_MHz": 0.879}, "O6": {"Vzz_1e21_V_per_m2": 4.78, "asymmetry": 0.25, "Vzz_axis": "towards a neighbouring Si", "isotope": "17O", "quadrupole_coupling_size_MHz": 2.96, "highest_NQR_line_MHz": 0.877}}}, "ground_state": {"method": "r²SCAN+U", "program": "dft", "energy_above_hull_meV_per_atom": 20, "magnetic_order": "ferrimagnetic", "kind_of_order_is_decided_in_this_method": false}, "notes_on_the_results": {"notes": ["In 10²¹ V/m², Vzz comes out as −19.8 (asymmetry 0.93) at Np1 and −15.5 (asymmetry 0.58) at Np2. That isn't given as a value, since the f shell may be partly filled, and this calculation can't be relied on for which of its orbitals are filled.", "By Löwdin's projections, O3's p orbital along the axis of Vzz holds 1.59 electrons, and the two across it 1.79 each on average; O4's p orbital along the axis of Vzz holds 1.59 electrons, and the two across it 1.73 each on average; O6's p orbital along the axis of Vzz holds 1.59 electrons, and the two across it 1.72 each on average. These counts move charge from anions to cations, so they compare only between sites with like neighbours, and to about 0.03 electron. In our tests an imbalance of under 0.2 electron followed the gradient poorly.", "The gradients are those of the magnetic state, whose order, uneven filling of the orbitals or slight distortion can give a site a gradient or an asymmetry that the structure's symmetry forbids. Where it makes a site's atoms differ, the largest is given. Vzz runs from +4.84 to +5.04 at O4 and from +1.95 to +2.15 at Si. An NQR line leaves out the hyperfine field of that order, which would split it.", "Where the asymmetry is near 1, Vzz's sign and axis say little.", "The remaining notes are on the crystal's structure and ground state.", "The magnetic order is undecided, since the lowest states are too close to rank with confidence.", "An order of the f orbitals strains the crystal by up to 0.3% and shifts atoms by up to 0.04 Å, which is averaged out in the structure that is given.", "The electrons with a U may settle in several states, and this is the lowest that a search found in this cell."]}, "run_times": {"this_property": ["r²SCAN+U single point with electric field gradients (28 atoms, 96 k-points, spin-polarised): 2.5 min on 16 vCPUs (Intel Xeon).", "r²SCAN+U single point (28 atoms, 96 k-points, spin-polarised): 3.5 min on 16 vCPUs (Intel Xeon).", "Together these used 97 vCPU-minutes."]}}